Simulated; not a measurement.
{"formula": "HfGeO4", "space_group": "I4_1/a", "property": "the elastic constants, and the bulk, shear and Young's moduli", "method": {"name": "small strains, starting from the crystal as relaxed in r²SCAN+D4", "program": "our DFT code", "run_in": "r²SCAN+D4", "as_run": ["Our DFT code strained the relaxed crystal, in r²SCAN+D4."], "in_general": "The cell is strained slightly along each independent direction, its atoms are relaxed, and the elastic constants are read from the stresses, in the ground state's own method and magnetic order. The moduli are Hill's means for a dense polycrystal at 0 K. They say how a perfect crystal gives at first, and nothing of when it yields or breaks. Our DFT code, VASP or ABINIT gives the forces and stresses, and our own scripts fit the constants to them. Outside our DFT code they also relax the atoms, and they correct VASP's stress for its cutoff."}, "notes": ["Our DFT code strained the relaxed crystal, in r²SCAN+D4."], "structure": {"origin_choice": 2, "cell": {"a": 4.847, "c": 10.494}, "sites": [["Hf", "4a", 0, 0.25, 0.125], ["Ge", "4b", 0, 0.25, 0.625], ["O", "16f", 0.1725, 0.0182, 0.2931]], "relaxed_in": "r²SCAN+D4", "starting_structure": "a measured one from the Crystallography Open Database"}, "values": {"bulk_modulus_in_GPa": 242, "shear_modulus_in_GPa": 106, "Young's_modulus_in_GPa": 277}, "notes_on_the_results": {"notes": ["Elastic constants in GPa (atoms relaxed under strains of about 1%, x along a and y in the plane of a and b): C₁₁ = 448, C₁₂ = 185, C₁₃ = 146, C₃₃ = 349, C₄₄ = 86.3, C₆₆ = 115, C₁₆ = 25.6.", "A polycrystal, by Hill's mean: bulk modulus 242 GPa, shear modulus 106 GPa, Young's modulus 277 GPa, Poisson's ratio 0.31.", "A scan of these strained cells with the program dftd4 found no sharp step in D4."]}, "run_times": {"this_calculation": ["Our DFT code, r²SCAN+D4 relaxation in a fixed cell for the elastic constants, 4 runs (12 atoms, 144 k-points): from 10 s (4 steps) to 27 s (5 steps) on 16 vCPUs (Intel Xeon), summing to 68 s.", "Our DFT code, r²SCAN+D4 relaxation in a fixed cell for the elastic constants (12 atoms, 144 k-points, 2 steps): 6 s on 4 vCPUs (AMD EPYC).", "dftd4, D4 dispersion coefficients under strain (12 atoms): 1 s on 4 vCPUs (AMD EPYC).", "Together these used 19 vCPU-minutes."]}}